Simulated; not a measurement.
{"material": "rutile TiO₂ with 4 In for Ti and 4 Ta for Ti in 8 formula units, in the lowest arrangement found, stress-free", "wanted": "its energy against competing phases", "series": ["rutile TiO₂ with 4 M for Ti and 4 Ta for Ti in 8 formula units, in the lowest arrangement found, stress-free: M changes", "rutile TiO₂ with 4 In for Ti in 8 formula units, made neutral, in the lowest arrangement found, stress-free: what makes it neutral changes", "rutile TiO₂ with 4 In for Ti and 4 M for Ti in 8 formula units, in the lowest arrangement found, stress-free: M changes", "rutile TiO₂ with n times 1 In for Ti and 1 Ta for Ti, in the lowest arrangement found, stress-free: the share changes"], "method": "Plane-wave PAW DFT in VASP 6.6.1 (a patched build, r10), at 0 K and without spin, in a neutral periodic cell, In₄Ta₄O₁₆. It has a cutoff of 600 eV, mostly the GW potentials, a correction for Pulay stress, and 16 k-points, moved a quarter of a step off Γ. The learned potential PET-MAD relaxed all 7 distinct arrangements of the added and missing atoms. It then searched for distortions from 188 shaken starts, and PBEsol relaxed its lowest minimum. The arrangements had two searches, of which the second and longer favoured symmetric ones, and replaced the first only if PBEsol put it 3 meV per formula unit lower. As the cell repeats, its added In and Ta atoms form an endless network of sites under 4.7 Å apart. Each functional relaxed the atoms and the lattice itself, and went on downhill wherever a vibration at Γ was unstable, alone or with a strain, whose stiffness was taken from the learned potential. So only distortions with this cell's period were tried. Each other phase has its own search and relaxations, in a cell and on a k-mesh of its own. The α-PbO₂-type cell had no test of its vibrations in DFT. HSE06's energies are for the r²SCAN+rVV10 structures, as PBEsol's on a fine k-mesh plus the hybrid's change from it on a coarse one.", "definitions": "A formula unit is that of the undoped host, TiO₂, with its share of any added or missing atoms. Energies have no zero-point or thermal part, and no surfaces. A cell's framework is the bonds of the cations on Ti's sites, up to 1.3 times each one's mean length. The cell counts as its phase while it keeps most of the ideal framework's bonds, gains few others, and keeps roughly its shape, so it may be tilted, distorted, or rebuilt around a dopant. Coordinations are Hoppe's effective ones.", "known_errors": ["Against measurements, where the first method is judged by marks that were set beforehand.", "The enthalpy from undoped rutile to anatase, brookite and α-PbO₂-type TiO₂, in r²SCAN+rVV10, PBEsol, the LDA and HSE06: 3 changes are off by 169%, 287%, 240% and 305% of their mean size (mark 50%); the sign is right in 0, 0, 0 and 0 of 3 (mark 100%). That misses.", "Every method here puts undoped anatase, brookite and α-PbO₂-type TiO₂ below rutile, though all three are measured to lie above it.", "In four cases, finer k-meshes moved these energies by up to 1.5 meV per formula unit (6% of that difference), and HSE06's by up to 4 meV (1% of that one).", "A doped cell is one arrangement, and not an average over them. So the arrangement, and the cell's shape, can decide the sign of a change, and of a trend with the share.", "The learned potential slightly favours polar forms. Of the first 135 cells that were searched again from another seed, two ended lower, by 1 and 4 meV per formula unit. "], "the anatase phase's energy over the rutile one's, in meV per formula unit": {"r²SCAN+rVV10": 84.7, "PBEsol": -2.0, "LDA": 35.3, "HSE06": -35.4, "methods_agree_on_the_sign": "no"}, "the α-PbO₂-type phase's energy over the rutile one's, in meV per formula unit": {"r²SCAN+rVV10": -138.4, "PBEsol": -130.5, "LDA": -138.9, "HSE06": -131.0, "methods_agree_on_the_sign": "yes"}, "changes": {"from": "rutile TiO₂, stress-free", "the anatase phase's energy over the rutile one's, in meV per formula unit": {"r²SCAN+rVV10": 89.0, "PBEsol": 60.8, "LDA": 69.9, "HSE06": 55.9, "methods_agree_on_the_sign": "yes"}, "the α-PbO₂-type phase's energy over the rutile one's, in meV per formula unit": {"r²SCAN+rVV10": -111.8, "PBEsol": -108.1, "LDA": -110.4, "HSE06": -124.8, "methods_agree_on_the_sign": "yes"}}, "each_phase_in_r²SCAN+rVV10": {"rutile": {"space_group": "P-42_1m", "a_b_c_A": [4.774, 4.774, 3.216], "volume_per_formula_unit_A3": 36.64, "mean_bond_A_and_coordination": {"In": [2.155, 5.9], "Ta": [1.987, 5.9]}, "framework's_bonds": {"ideal": 48, "lost": 0, "new": 0}, "largest_shift_from_an_ideal_site_A": 0.16, "HSE06_gap_eV": 4.23}, "anatase": {"space_group": "P2/c", "a_b_c_A": [3.959, 3.959, 10.507], "volume_per_formula_unit_A3": 41.16, "mean_bond_A_and_coordination": {"In": [2.145, 6.0], "Ta": [1.981, 5.8]}, "framework's_bonds": {"ideal": 48, "lost": 0, "new": 0}, "largest_shift_from_an_ideal_site_A": 0.14, "HSE06_gap_eV": 5.32}, "α-PbO₂-type": {"space_group": "P2/c", "a_b_c_A": [4.831, 5.783, 5.158], "volume_per_formula_unit_A3": 36.02, "mean_bond_A_and_coordination": {"In": [2.158, 5.9], "Ta": [1.972, 5.6]}, "framework's_bonds": {"ideal": 48, "lost": 0, "new": 0}, "largest_shift_from_an_ideal_site_A": 0.17, "HSE06_gap_eV": 5.46}}, "run_times": ["a search with the learned potential PET-MAD, 3 runs (24 atoms): 86 to 105 s each on 16 vCPUs (AMD EPYC).", "a search with the learned potential PET-MAD, 3 runs (24 atoms): 93 to 223 s each on 32 vCPUs (AMD EPYC, Intel Xeon).", "PBEsol relaxation in VASP, 7 runs (24 atoms): 47 to 441 s each on 16 vCPUs (AMD EPYC).", "PBEsol forces on displaced atoms in VASP, 3 runs (24 atoms): 605 to 1,531 s each on 16 vCPUs (AMD EPYC, Intel Xeon).", "r²SCAN+rVV10 relaxation in VASP, 4 runs (24 atoms): 374 to 1,359 s each on 16 vCPUs (AMD EPYC).", "PBEsol permittivity and Born charges by perturbation theory in VASP, 3 runs (24 atoms): 819 to 1,822 s each on 16 vCPUs (AMD EPYC).", "r²SCAN+rVV10 forces on displaced atoms in VASP, 4 runs (24 atoms): 729 to 1,169 s each on 16 vCPUs (AMD EPYC, Intel Xeon).", "r²SCAN+rVV10 relaxation under constant forces in VASP (24 atoms): 1,011 s on 16 vCPUs (AMD EPYC).", "r²SCAN+rVV10 levels on a fine mesh in VASP (24 atoms): 628 s on 16 vCPUs (AMD EPYC).", "PBEsol relaxation under constant forces in VASP (24 atoms): 465 s on 16 vCPUs (AMD EPYC).", "PBEsol levels on a fine mesh in VASP, 4 runs (24 atoms): 219 to 625 s each on 16 vCPUs (AMD EPYC, Intel Xeon).", "LDA relaxation in VASP, 3 runs (24 atoms): 139 to 475 s each on 16 vCPUs (AMD EPYC).", "LDA forces on displaced atoms in VASP, 2 runs (24 atoms): 451 to 608 s each on 16 vCPUs (AMD EPYC, Intel Xeon).", "LDA permittivity and Born charges by perturbation theory in VASP (24 atoms): 1,581 s on 16 vCPUs (AMD EPYC).", "LDA relaxation under constant forces in VASP (24 atoms): 248 s on 16 vCPUs (AMD EPYC).", "LDA levels on a fine mesh in VASP (24 atoms): 300 s on 16 vCPUs (Intel Xeon).", "HSE06 single point in VASP, 3 runs (24 atoms): 1,179 to 2,366 s each on 32 vCPUs (AMD EPYC, Intel Xeon).", "dielectric-dependent hybrid single point in VASP (24 atoms): 684 s on 32 vCPUs (Intel Xeon)."]}